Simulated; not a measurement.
{"formula": "BaNd2FeS5", "space_group": "I4/mcm", "property": "Bader charges", "method": {"name": "r²SCAN, with Bader's analysis of the density", "program": "our DFT code", "known_error": "In our tests on ten compounds of lanthanides with 4f in the core, our DFT code's charge on the lanthanide was 0.03 to 0.08 e higher than VASP's, and no other element's differed by more."}, "notes": ["A Bader charge is not an oxidation state: in a salt it's usually smaller, and in an alloy it also counts how the atoms share the space.", "Our own script averages the atoms' charges, and gives any maximum of the density on a bond between two like atoms of a non-metal or metalloid to those atoms.", "The remaining notes are on the crystal's structure and ground state.", "Nd is calculated as trivalent, with its 4f electrons held in the core, so their moment and levels are left out. Its PAW file is pslibrary's, regenerated with an added f projector that was set by agreement with VASP.", "r²SCAN can choose the wrong magnetic order, or give one to a crystal that really has none."], "caution": "The crystal's structure or ground state is in some doubt; see the notes after the results.", "values": {"mean_charges_e": {"Ba": 1.53, "Nd": 1.92, "Fe": 1.04, "S": -1.28}, "mean_basin_volumes_Å3": {"Ba": 25.9, "Nd": 18.5, "Fe": 12.3, "S": 27.0}}, "structure": {"cell": {"a": 7.89, "c": 13.5}, "sites": [["Ba", "4a", 0, 0, 0.25], ["Nd", "8h", 0.1619, 0.6619, 0], ["Fe", "4b", 0, 0.5, 0.25], ["S", "4c", 0, 0, 0], ["S", "16l", 0.1484, 0.6484, 0.3643]], "relaxed_in": "r²SCAN", "starting_structure": "a calculated one from the Materials Project"}, "ground_state": {"method": "r²SCAN", "program": "our DFT code", "energy_above_hull_meV_per_atom": 17, "magnetic_order_without_4f_moments": "antiferromagnetic"}, "notes_on_the_results": {"notes": ["The remaining notes are on the crystal's structure and ground state.", "Calculated moments can open a gap as narrow as this crystal's in one that is really a metal, as r²SCAN's do in TaSe₂, though a real gap may also be wider."]}, "run_times": {"this_property": ["Our DFT code, r²SCAN single point with Bader charges (36 atoms, 128 k-points, spin-polarised): 87 s on 16 vCPUs (AMD EPYC)."]}}